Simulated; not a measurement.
{"formula": "Nb5SnGe2", "space_group": "I4/mcm", "property": "orbital make-up of the electronic states", "method": {"name": "r²SCAN, with Löwdin's projections of the states", "program": "our DFT code", "known_error": "In our tests on 61 crystals, our DFT code and VASP agreed within 0.05 eV on a centre and 1 point on a share nine times in ten, but another choice of orbitals often changes a share by 10 to 60% of itself, and typically moves a centre by 0.1 eV, or by 0.3 for an early metal's d and 0.7 for a metal's p."}, "notes": ["Our DFT code projects the states on free atoms' orbitals, made orthogonal by Löwdin's method, and our own script averages over energy, so counts and shares are approximate.", "A shell's centre is the mean energy of the middle 80% of its filled states, over all its element's atoms, and its marks are the means around their 10% and 90% points. Its count includes its share of the bonds, so a formally empty shell has one too.", "Energies are from the Fermi level, and states are counted down to −17 eV. A shell may have gaps between its marks, so its centre is a mean and needn't be a level. Weight in a distant band can pull a mark far out, and the centre too.", "Densities of states are of both spins, and are converged to about 5%, except beside narrow peaks and in dips. Those at the Fermi level are averaged over about 0.1 eV, so beside a steep edge they take in its tail.", "The rest of the states lies in shells that aren't named, such as most elements' outer s, or in no orbital, as between the atoms. Most metals' empty p shells aren't projected on, so their neighbours' counts and shares take in part of that weight.", "These states are calculated without spin–orbit coupling, which would split Sn 5p."], "values": {"filled_shells": {"Nb 4d": {"electrons_per_atom": 4.3, "centre_eV": -2.43, "lower_mark_eV": -5.8, "upper_mark_eV": -0.8}, "Sn 5s": {"electrons_per_atom": 1.2, "centre_eV": -8.73, "lower_mark_eV": -9.1, "upper_mark_eV": -6.2}, "Sn 5p": {"electrons_per_atom": 2.8, "centre_eV": -3.47, "lower_mark_eV": -5.3, "upper_mark_eV": -2.0}, "Ge 4s": {"electrons_per_atom": 1.2, "centre_eV": -9.89, "lower_mark_eV": -11.4, "upper_mark_eV": -6.3}, "Ge 4p": {"electrons_per_atom": 2.8, "centre_eV": -3.97, "lower_mark_eV": -6.4, "upper_mark_eV": -2.0}}, "states_at_the_fermi_level_per_eV_per_atom": 0.47, "mean_states_per_eV_per_atom_in_ranges_from_the_fermi_level": {"−1.5 to 0 eV": 0.54, "−0.3 to 0 eV": 0.39, "0 to 0.3 eV": 0.49, "0 to 1.5 eV": 0.8}, "shares_at_the_fermi_level_percent": {"Nb 4d": 90, "Ge 4p": 5, "Sn 5p": 2, "the rest": 3}, "states_at_the_fermi_level_per_eV_per_atom_of_its_element": {"Nb 4d": 0.68, "Sn 5s": 0.006, "Sn 5p": 0.062, "Ge 4s": 0.004, "Ge 4p": 0.089}}, "structure": {"cell": {"a": 6.82, "c": 12.158}, "sites": [["Nb", "4c", 0, 0, 0], ["Nb", "16l", 0.1592, 0.6592, 0.1469], ["Sn", "4a", 0, 0, 0.25], ["Ge", "8h", 0.3633, 0.8633, 0]], "relaxed_in": "r²SCAN", "starting_structure": "a calculated one from the Alexandria database"}, "ground_state": {"method": "r²SCAN", "program": "our DFT code", "energy_above_hull_meV_per_atom": 0, "magnetic_order": "none"}, "notes_on_the_results": {"notes": ["Within 1.5 eV of the Fermi level the density of states, per eV and atom and averaged over about 0.1 eV, is highest (1.27) at the upper end of that range. Within 1.5 eV of the Fermi level it is lowest (0.19) at −0.40 eV."]}, "run_times": {"this_property": ["Our DFT code, r²SCAN single point with density of states (16 atoms, 6×6×6 k-mesh, 11×11×11 k-mesh for the density of states): 34 s on 16 vCPUs (Intel Xeon)."]}}